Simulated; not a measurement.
{"formula": "Ba2MgReO6", "space_group": "Fm-3m", "property": "relaxed structure and formation energy", "method": {"name": "r²SCAN", "program": "dft", "known_error": "On oxides and halides in our tests, it missed measured formation enthalpies by 0.07 eV per atom and volumes by 1% on average. Its competing phases and elements may have used any of our builds. Put on one zero, their energies agreed within 0.13 meV per atom in nine of ten, but about one magnetic run in fifty ended in another state."}, "notes": ["A learned potential took the relaxation's first steps, and DFT finished it. No distortion of lower symmetry was looked for, except any that an order of spins or orbitals brings, so the crystal may be unstable against one.", "The values with spin–orbit coupling rest on a further run, with no atom moved and the spins started along c. All the others leave it out.", "The hull is built from a list of measured and predicted phases of these elements, in the same method. Most of those were relaxed by a learned potential and then loosely by DFT, which in a few left the potential's cell as it was.", "In our tests the cohesive energies of 22 transition metals missed by 0.4 eV per atom on average, and a compound carries its elements' errors in proportion.", "The states at the Fermi level are averaged over about 0.1 eV.", "The formation energy is relative to bcc Ba, hcp Mg, hcp Re and O₂ molecules.", "Our list of phases has no other structure of this formula, so none was compared.", "Without a U, r²SCAN can turn an insulating oxide or halide with moments into a metal.", "The magnetic orders were compared without spin–orbit coupling, which is strong on Re, and can change which is lowest.", "r²SCAN can give a metal moments that are too large, or that the real one lacks, and can choose the wrong order."], "caution": "Some of these results are doubtful; see the notes after them.", "values": {"formation_energy_eV_per_atom": -2.71, "energy_above_hull_meV_per_atom": 0, "cohesive_energy_eV_per_atom": 5.75, "band_gap_eV": 0.0, "states_at_fermi_level_per_eV_per_atom": 0.4, "unenhanced_sommerfeld_coefficient_mJ_per_K2_per_mol_of_atoms": 0.93, "density_g_per_cm3": 7.31, "volume_Å3_per_atom": 13.21, "magnetic_order": "ferromagnetic", "kind_of_order_is_decided_in_this_method": true, "net_moment_μB_per_formula_unit": 1.0, "formation_energy_with_spin_orbit_eV_per_atom": -2.707, "band_gap_with_spin_orbit_eV": 0.0, "states_at_fermi_level_with_spin_orbit_per_eV_per_atom": 0.33, "dimensions_of_bonding": 3, "is_polar": false, "nearest_neighbours_Å": {"Re–O": 1.93, "Mg–O": 2.12, "Ba–O": 2.86}, "neighbours": {"Ba": "12 O at 2.86 Å [BaO₁₂ cuboctahedron]", "Mg": "6 O at 2.12 Å [MgO₆ octahedron]", "Re": "6 O at 1.93 Å [ReO₆ octahedron]", "O": "1 Re at 1.93 Å, 1 Mg at 2.12 Å and 4 Ba at 2.86 Å"}, "shortest_distances_of_other_pairs_Å": {"Ba–Mg": 3.5, "Ba–Re": 3.5}, "lowest_mixture_of_other_formulas": [{"formula": "Ba3MgRe2O9", "space_group": "P-3m1", "share_of_atoms": 0.321, "formation_energy_eV_per_atom": -2.582, "structure_is_by_analogy": true}, {"formula": "Ba11Re4O24", "space_group": "I4_1/a", "share_of_atoms": 0.279, "formation_energy_eV_per_atom": -2.668, "structure_is_by_analogy": true}, {"formula": "Ba4MgRe2O12", "space_group": "R3m", "share_of_atoms": 0.271, "formation_energy_eV_per_atom": -2.644, "structure_is_by_analogy": true}, {"formula": "MgO", "space_group": "Fm-3m", "share_of_atoms": 0.129, "formation_energy_eV_per_atom": -2.973, "structure_is_from": "the Materials Project"}], "energy_above_that_mixture_meV_per_atom": -36}, "measured": ["Measured at an unlisted temperature: a = 8.085 Å (Bramnik et al., Solid State Sciences 5, 235, 2003; COD 1532705). The relaxed volume is the same. In the measured cell, the relaxed fractional coordinates put every atom within 0.04 Å of its measured place.", "The measured Néel temperature is about 18 K, with canted moments, by AC magnetic susceptibility, on a single crystal (Arima et al., arXiv:2111.09661, 2021).", "The measured Weiss temperature is −14 K (quoted by da Cruz Pinha Barbosa et al., Chemistry of Materials, 2022).", "Measured: saturation moment per atom 0.0307 μB (2 K, magnetometry at 7 T along the easy [110] axis).", "Measured: volume 13.21 Å³/atom (diffraction)."], "structure": {"cell": {"a": 8.084}, "sites": [["Ba", "8c", 0.25, 0.25, 0.25], ["Mg", "4a", 0, 0, 0], ["Re", "4b", 0.5, 0.5, 0.5], ["O", "24e", 0.2616, 0, 0]], "relaxed_in": "r²SCAN", "before_relaxation": {"source": "a measured one from the Crystallography Open Database", "space_group": "Fm-3m", "cell": {"a": 8.085}, "sites": [["Ba", "8c", 0.25, 0.25, 0.25], ["Mg", "4a", 0, 0, 0], ["Re", "4b", 0.5, 0.5, 0.5], ["O", "24e", 0.2575, 0, 0]]}}, "notes_on_the_results": {"notes": ["Through its 12 O, Ba shares faces with 6 Ba, 4 Mg and 4 Re, and corners with 12 Ba. Through its 6 O, Mg shares faces with 8 Ba, and corners with 6 Re. Through its 6 O, Re shares faces with 8 Ba, and corners with 6 Mg.", "The relaxed crystal is itself among the listed phases, one from the Materials Project, and the Materials Project or the COD lists a sample in its space group.", "The Re ions lie on a symmetry axis and, by a rough count from the net moment, may have their d level partly filled. Uniform strains that split it led to no clearly lower state, but no run started from a Jahn–Teller distortion that alternates from ion to ion. So r²SCAN could have missed a gap that needs such a distortion, or an order of the orbitals or charges."]}, "run_times": {"relaxation_and_ground_state": ["r²SCAN single point, 13 runs: from 5 s (10 atoms, 5×5×5 k-mesh, light settings) to 18 s (20 atoms, 64 k-points, spin-polarised, light settings) on 4 vCPUs (AMD EPYC), summing to 2.2 min.", "r²SCAN single point, 3 runs (spin-polarised): from 11 s (40 atoms, 64 k-points, light settings) to 32 s (40 atoms, 256 k-points) on 16 vCPUs (AMD EPYC), summing to 60 s.", "r²SCAN relaxation, 4 runs (spin-polarised): from 6 s (10 atoms, 7×7×7 k-mesh, 4 steps) to 26 s (40 atoms, 100 k-points, 5 steps) on 16 vCPUs (AMD EPYC), summing to 63 s.", "r²SCAN single point with band energies (10 atoms, 1,024 k-points, bands at 72 k-points, spin-polarised): 9 s on 16 vCPUs (AMD EPYC).", "r²SCAN single point with band energies (10 atoms, 1,024 k-points, bands at 5 k-points, spin-polarised): 16 s on 4 vCPUs (AMD EPYC).", "r²SCAN single point with density of states (10 atoms, 5×5×5 k-mesh, 10×10×10 k-mesh for the density of states, spin-polarised): 14 s on 4 vCPUs (AMD EPYC).", "r²SCAN+SOC single point with density of states (10 atoms, 5×5×5 k-mesh, 10×10×10 k-mesh for the density of states): 35 s on 16 vCPUs (AMD EPYC).", "Together these used 55 vCPU-minutes."]}}